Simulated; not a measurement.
{"formula": "Sr3CdO4", "space_group": "Cmmm", "property": "electric field gradients and quadrupole couplings", "method": {"name": "r²SCAN", "program": "dft", "known_error": "In our tests on 74 crystals, 83 quadrupole couplings of various elements lay typically 10% from the measured ones, and within 25% four times in five, though small ones can be far off."}, "notes": ["The gradients are for atoms at rest. Vzz is the tensor's principal value of largest size. A coupling is the size of eQVzz/h, for the isotope's tabulated quadrupole moment Q (Stone, IAEA, INDC(NDS)-0833, 2021). A site's number counts its element's sites in the structure's order.", "The remaining notes are on the crystal's structure and ground state.", "The gap in r²SCAN is typically 20 to 30% too narrow, by our tests."], "caution": "The crystal's structure or ground state is in some doubt; see the notes after the results.", "values": {"sites": {"Sr1": {"Vzz_1e21_V_per_m2": 1.96, "asymmetry": 0.04, "isotope": "87Sr", "quadrupole_coupling_size_MHz": 14.5, "highest_NQR_line_MHz": 2.41}, "Sr2": {"Vzz_1e21_V_per_m2": 2.54, "asymmetry": 0.48, "isotope": "87Sr", "quadrupole_coupling_size_MHz": 18.8, "highest_NQR_line_MHz": 3.07}, "Cd": {"Vzz_1e21_V_per_m2": -1.39, "asymmetry": 0.02}, "O1": {"Vzz_1e21_V_per_m2": -4.67, "asymmetry": 0.16, "Vzz_axis": "along b (towards a neighbouring Sr)", "isotope": "17O", "quadrupole_coupling_size_MHz": 2.89, "highest_NQR_line_MHz": 0.863}, "O2": {"Vzz_1e21_V_per_m2": 4.49, "asymmetry": 0.04, "Vzz_axis": "along b (along its bonds to Cd and Sr)", "isotope": "17O", "quadrupole_coupling_size_MHz": 2.78, "highest_NQR_line_MHz": 0.834}}}, "structure": {"cell": {"a": 7.091, "b": 10.095, "c": 3.584}, "sites": [["Sr", "2a", 0, 0, 0], ["Sr", "4f", 0.25, 0.25, 0.5], ["Cd", "2b", 0.5, 0, 0], ["O", "4h", 0.2579, 0, 0.5], ["O", "4i", 0, 0.2512, 0]], "relaxed_in": "r²SCAN", "starting_structure": "a calculated one from the Alexandria database"}, "ground_state": {"method": "r²SCAN", "program": "dft", "energy_above_hull_meV_per_atom": 30, "magnetic_order": "none"}, "notes_on_the_results": {"notes": ["By Löwdin's projections, O1's p orbital along the axis of Vzz holds 1.74 electrons, and the two across it 1.67 each on average; O2's p orbital along the axis of Vzz holds 1.63 electrons, and the two across it 1.70 each on average. These counts move charge from anions to cations, so they compare only between sites with like neighbours, and to about 0.03 electron. In our tests an imbalance of under 0.2 electron followed the gradient poorly.", "The remaining notes are on the crystal's structure and ground state.", "Learned potentials relaxed some other structures of this formula and put them higher, and DFT didn't calculate them, so one may still be lower."]}, "run_times": {"this_property": ["r²SCAN single point with electric field gradients (8 atoms, 324 k-points): 15 s on 4 vCPUs (Intel Xeon).", "r²SCAN single point (8 atoms, 324 k-points): 19 s on 4 vCPUs (Intel Xeon).", "Together these used 2.3 vCPU-minutes."]}}